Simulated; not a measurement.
{"formula": "Na4Sc3CrO8", "space_group": "R-3m", "property": "relaxed structure and formation energy", "method": {"name": "r²SCAN+U (U = 1 eV on Cr)", "program": "dft", "known_error": "On oxides and halides with a U in our tests, it missed measured formation enthalpies by 0.03 eV per atom and volumes by 1% on average. Its competing phases and elements may have used any of our builds. Put on one zero, their energies agreed within 0.13 meV per atom in nine of ten, but about one magnetic run in fifty ended in another state."}, "notes": ["A learned potential took the relaxation's first steps, and DFT finished it. No distortion of lower symmetry was looked for, except any that an order of spins or orbitals brings, so the crystal may be unstable against one.", "The hull is built from a list of measured and predicted phases of these elements, in the same method. Most of those were relaxed by a learned potential and then loosely by DFT, which in a few left the potential's cell as it was.", "The energies of the metals with a U, and of O₂, F₂ and Cl₂, each have a shift that is fitted to measured formation enthalpies.", "A label such as Na1 counts that element's sites, in the structure's order.", "The formation energy is relative to bcc Na, hcp Sc (ferromagnetic in r²SCAN, unlike the real metal; the moments lower that metal by about 40 meV per Sc atom), Cr's fitted energy and O₂'s fitted energy.", "Our list of phases has no other structure of this formula, so none was compared.", "In our tests on oxides, the gap in r²SCAN with a U missed measured ones by 0.5 eV on average, and was about as often too wide as too narrow.", "r²SCAN+U can choose the wrong magnetic order, or give one to a crystal that really has none."], "values": {"formation_energy_eV_per_atom": -2.942, "energy_above_hull_meV_per_atom": 18, "band_gap_eV": 3.34, "density_g_per_cm3": 3.75, "volume_Å3_per_atom": 11.27, "magnetic_order": "antiferromagnetic", "kind_of_order_is_decided_in_this_method": true, "net_moment_μB_per_formula_unit": 0.0, "dimensions_of_bonding": 3, "is_polar": false, "nearest_neighbours_Å": {"Cr–O": 2.06, "Sc–O": 2.11, "Na–O": 2.39}, "neighbours": {"Na1": "6 O at 2.44 Å [NaO₆ octahedron, angles 82 to 98°]", "Na2": "6 O (4 at 2.39 and 2 at 2.40 Å) [NaO₆ octahedron, angles 79 to 101°]", "Sc": "6 O (2 at 2.11 and 4 at 2.12 Å) [ScO₆ octahedron, angles 82 to 98°]", "Cr": "6 O at 2.06 Å [CrO₆ octahedron, angles 85 to 95°]", "O1": "3 Sc at 2.11 Å and 3 Na at 2.40 Å", "O2": "1 Cr at 2.06 Å, 2 Sc at 2.12 Å and 3 Na (2 at 2.39 and 1 at 2.44 Å)"}, "shortest_distances_of_other_pairs_Å": {"Na–Na": 3.11, "Sc–Sc": 3.11, "Sc–Cr": 3.11, "Na–Sc": 3.23, "Na–Cr": 3.23}, "lowest_mixture_of_other_formulas": [{"formula": "NaScO2", "space_group": "R-3m", "share_of_atoms": 0.75, "formation_energy_eV_per_atom": -3.188, "structure_is_from": "the Materials Project"}, {"formula": "NaCrO2", "space_group": "R-3m", "share_of_atoms": 0.25, "formation_energy_eV_per_atom": -2.273, "structure_is_from": "the Materials Project"}], "energy_above_that_mixture_meV_per_atom": 18}, "structure": {"cell": {"a": 6.221, "c": 16.14}, "sites": [["Na", "3a", 0, 0, 0], ["Na", "9e", 0.5, 0, 0], ["Sc", "9d", 0.5, 0, 0.5], ["Cr", "3b", 0, 0, 0.5], ["O", "6c", 0, 0, 0.235], ["O", "18h", 0.1623, 0.8377, 0.5677]], "relaxed_in": "r²SCAN+U (U = 1 eV on Cr)", "before_relaxation": {"source": "a calculated one from the Alexandria database", "space_group": "R-3m", "cell": {"a": 6.292, "c": 16.384}, "sites": [["Na", "3a", 0, 0, 0], ["Na", "9e", 0.5, 0, 0], ["Sc", "9d", 0.5, 0, 0.5], ["Cr", "3b", 0, 0, 0.5], ["O", "6c", 0, 0, 0.2345], ["O", "18h", 0.1632, 0.8368, 0.5674]]}}, "notes_on_the_results": {"notes": ["Through its 6 O, Na1 shares edges with 6 Na and 6 Sc, and corners with 6 Cr. Through its 6 O, Na2 shares edges with 6 Na, 4 Sc and 2 Cr, and corners with 6 Sc. Through its 6 O, Sc shares edges with 6 Na, 4 Sc and 2 Cr, and corners with 6 Na. Through its 6 O, Cr shares edges with 6 Na and 6 Sc, and corners with 6 Na.", "Occupations of the d shells' natural orbitals, out of 1 for each spin, with U = 1 eV on Cr: Cr, majority 0.99, 0.98 × 2, 0.31 × 2 and minority 0.23 × 2, 0.09 × 3.", "Whether the band gap is direct is left open, since the calculated cell, of 32 atoms, is nearly 8 copies of a smaller one, whose bands it folds together."]}, "run_times": {"relaxation_and_ground_state": ["The learned potential PET-OMat, first guess at the structure, which DFT may not use (16 atoms): 11 s on 4 vCPUs (AMD EPYC).", "r²SCAN+U single point, 5 runs: from 10 s (16 atoms, 4×4×4 k-mesh, light settings) to 34 s (16 atoms, 6×6×6 k-mesh, spin-polarised) on 4 vCPUs (Intel Xeon), summing to 1.7 min.", "r²SCAN+U single point, 3 runs (32 atoms, spin-polarised): from 11 s (32 k-points, light settings) to 34 s (108 k-points) on 16 vCPUs (Intel Xeon), summing to 68 s.", "r²SCAN+U relaxation (16 atoms, 4×4×4 k-mesh, spin-polarised, 5 steps): 7 s on 16 vCPUs (Intel Xeon).", "r²SCAN+U single point with band energies, 2 runs (32 atoms, 108 k-points, spin-polarised): 59 s (bands at 17 k-points) and 2.0 min (bands at 84 k-points) on 16 vCPUs (Intel Xeon).", "Together these used 75 vCPU-minutes."]}}